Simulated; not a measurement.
{"formula": "IrPdIn2", "space_group": "Fm-3m", "property": "orbital make-up of the electronic states", "method": {"name": "r²SCAN, with Löwdin's projections of the states", "program": "our DFT code", "known_error": "In our tests on 61 crystals, our DFT code and VASP agreed within 0.05 eV on a centre and 1 point on a share nine times in ten, but another choice of orbitals often changes a share by 10 to 60% of itself, and typically moves a centre by 0.1 eV, or by 0.3 for an early metal's d and 0.7 for a metal's p."}, "notes": ["Our DFT code projects the states on free atoms' orbitals, made orthogonal by Löwdin's method, and our own script averages over energy, so counts and shares are approximate.", "A shell's centre is the mean energy of the middle 80% of its filled states, over all its element's atoms, and its marks are the means around their 10% and 90% points. Its count includes its share of the bonds, so a formally empty shell has one too.", "Energies are from the Fermi level, and states are counted down to −12 eV, or −17 for In 5s and In 5p. A shell may have gaps between its marks, so its centre is a mean and needn't be a level. Weight in a distant band can pull a mark far out, and the centre too.", "Densities of states are of both spins, and are converged to about 5%, except beside narrow peaks and in dips. Those at the Fermi level are averaged over about 0.1 eV, so beside a steep edge they take in its tail.", "The rest of the states lies in shells that aren't named, such as most elements' outer s, or in no orbital, as between the atoms. Most metals' empty p shells aren't projected on, so their neighbours' counts and shares take in part of that weight.", "These states are calculated without spin–orbit coupling, which would split In 5p and Ir 5d."], "structure": {"cell": {"a": 6.496}, "sites": [["Ir", "4a", 0, 0, 0], ["Pd", "4b", 0.5, 0.5, 0.5], ["In", "8c", 0.25, 0.25, 0.25]], "relaxed_in": "r²SCAN", "starting_structure": "a calculated one from the Alexandria database"}, "values": {"filled_shells": {"Ir 5d": {"electrons_per_atom": 8.3, "centre_eV": -2.52, "lower_mark_eV": -4.7, "upper_mark_eV": -1.0}, "Pd 4d": {"electrons_per_atom": 9.4, "centre_eV": -3.38, "lower_mark_eV": -5.1, "upper_mark_eV": -1.7}, "In 5s": {"electrons_per_atom": 1.0, "centre_eV": -7.02, "lower_mark_eV": -9.5, "upper_mark_eV": -3.6}, "In 5p": {"electrons_per_atom": 2.0, "centre_eV": -4.39, "lower_mark_eV": -8.1, "upper_mark_eV": -1.2}}, "states_at_the_fermi_level_per_eV_per_atom": 0.47, "mean_states_per_eV_per_atom_in_ranges_from_the_fermi_level": {"−1.5 to 0 eV": 0.42, "−0.3 to 0 eV": 0.46, "0 to 0.3 eV": 0.43, "0 to 1.5 eV": 0.34}, "shares_at_the_fermi_level_percent": {"Ir 5d": 41, "In 5p": 28, "Pd 4d": 17, "In 5s": 5, "the rest": 9}, "states_at_the_fermi_level_per_eV_per_atom_of_its_element": {"Ir 5d": 0.78, "Pd 4d": 0.32, "In 5s": 0.047, "In 5p": 0.27}}, "ground_state": {"method": "r²SCAN", "program": "our DFT code", "energy_above_hull_meV_per_atom": 59, "magnetic_order": "none"}, "notes_on_the_results": {"notes": ["Within 1.5 eV of the Fermi level the density of states, per eV and atom and averaged over about 0.1 eV, is highest (0.53) at the lower end of that range. Within 1.5 eV of the Fermi level it is lowest (0.26) at +1.25 eV."]}, "run_times": {"this_property": ["Our DFT code, r²SCAN single point with density of states (4 atoms, 10×10×10 k-mesh, 18×18×18 k-mesh for the density of states): 22 s on 4 vCPUs (Intel Xeon)."]}}